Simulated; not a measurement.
{"title": "Co-reactant's ligand exchange, on α-cristobalite SiO₂(101) with 4.9 single silanols per nm²: first Fe(iPr-amd)₂ binds at O–H and loses iPr-amd as HiPr-amd; and in this step HCOOH replaces the grafted group's iPr-amd with O₂CH, releasing HiPr-amd", "sort": "co-reactant's ligand exchange", "process": "Steps of this sort occur in a co-reactant's half-cycle of atomic layer deposition. These molecules and this surface are one of many combinations that were calculated for comparison, and need not be a working process.", "equation": "O–Fe(iPr-amd)* + HCOOH → O–Fe(O₂CH)* + HiPr-amd", "notation": "A star marks what is bound to the surface. The atoms before a grafted atom count the surface's hydrogens that its ligands have taken, and it may be bonded to more. iPr-amd is N,N'-diisopropylacetamidinato.", "surface": "α-cristobalite SiO₂(101) with 4.9 single silanols per nm², carrying the product of O–H* + Fe(iPr-amd)₂ → O–Fe(iPr-amd)* + HiPr-amd. Its Fe atom is bonded to one O and one OH of the face's own", "molecules": ["Fe(iPr-amd)₂, bis(N,N'-diisopropylacetamidinato)iron", "HCOOH, formic acid", "HiPr-amd, N,N'-diisopropylacetamidine"], "series": [{"series": "on α-cristobalite SiO₂(101) with 4.9 single silanols per nm²: first M(iPr-amd)₂ binds at O–H and loses iPr-amd as HiPr-amd; and in this step HCOOH replaces the grafted group's iPr-amd with O₂CH, releasing HiPr-amd", "what_changes": "the central atom M", "here": "Fe"}, {"series": "on α-cristobalite SiO₂(101) with 4.9 single silanols per nm²: first FeL₂ binds at O–H and loses L as HL; and in this step HCOOH replaces the grafted group's L with O₂CH, releasing HL", "what_changes": "the ligand L", "here": "iPr-amd"}, {"series": "on α-cristobalite SiO₂(101) with 4.9 single silanols per nm²: first Fe(iPr-amd)₂ binds at O–H and loses iPr-amd as HiPr-amd; and in this step HY replaces the grafted group's iPr-amd with Y, releasing HiPr-amd", "what_changes": "the molecule HY", "here": "HCOOH"}], "method": {"slab": "The slab was cut from the bulk crystal, with two sheets of tetrahedra. Its lowest layers are held at the bulk's places, and their cut bonds are capped with H. Its top was annealed with the learned potential PET-MAD-S 1.6, and r²SCAN+rVV10 then chose among several forms. The cell has r²SCAN+rVV10's own lattice constants. For this record DFT relaxed all but the 40 held atoms of the slab's 139 (FeSi₃₂C₈H₃₂N₂O₆₄), in a periodic cell of 12.86 by 12.86 Å at 99° (1.63 nm²) that is 27.5 Å high.", "dft": "Plane-wave PAW DFT in our DFT code, with a cutoff of 540 eV (around which the plane waves fade out), the Γ point alone, Gaussian smearing of 0.01 eV and a dipole correction. Each gas is one molecule in a box, at the same cutoff. Structures were converged on r²SCAN+rVV10's own forces, to 0.03 eV/Å unless a doubt says otherwise, by our optimiser, in which a learned potential only chooses the next point. Each energy is then a single point with a search for lower electronic states, magnetic ones included. The values in HSE06-D3(BJ), rev-vdW-DF2, RPBE and ωB97M-V are such single points on r²SCAN+rVV10's structures, and not those methods' own minima or saddles. RPBE has no dispersion term, so can put a state that dispersion binds, as it does a large adsorbed molecule, far too high.", "search": "Paths were searched with the potential PET-MAD (PET-MAD-S 1.6, learned from r²SCAN without spin), with D3(BJ) added. From 4 choices of reacting atoms it relaxed 278 poses with the bonds half made, tried to climb from 34 of them to saddles, and drove the bonds from 20 other starts, and found 16 paths, repeats included. The choices were of these sorts: at the grafted Fe, with the molecule's hydrogen going straight to the iPr-amd; at the grafted Fe, with the acid's other oxygen binding. A second learned potential made 166 further searches for saddles and relaxed 200 poses of the adsorbed gas. The path that is given began as the second potential's proposal. 3 of the lowest paths were then tried in DFT. Each saddle has a negative curvature in DFT, and was followed down on both sides. A lower path, or another reaction altogether, may exist. Any barrier between the gas and the path's start wasn't searched for in DFT.", "zero_point_terms": "They are harmonic, from the vibrations of 16 atoms at and around the reacting bonds, with all the others held. Each is for r²SCAN+rVV10's own states, and needn't suit a method whose value is between others. None is given for a value whose free molecule isn't wholly among those atoms.", "warnings": "The optimiser's points go through the program's interface for dynamics, which can warn of a trajectory's energy whenever the search jumps to an unrelated structure. A real change of electronic state at a given structure shows against its single point, and is then listed as a doubt."}, "known_errors": ["This sort of step missed our check against measurements. Against 4 measured apparent activation energies, of silanes with silica's OH and of water with Al–CH₃, with zero-point terms added, r²SCAN+rVV10 was off by 0.27 eV on average (31% of their mean size), and too low in 2. On the same structures the error was 0.26 eV (30%) in HSE06-D3(BJ), 0.28 eV (33%) in rev-vdW-DF2, 0.48 eV (56%) in RPBE. Of 5 differences over 0.3 eV between those cases, r²SCAN+rVV10 had the right sign in 3, and was off by 0.45 eV (55%) on average. One reference was measured in supercritical CO₂, and one is our slope through two measured rates. No barrier of a metal precursor, or on a nitride, was checked. As a rough test of energies, one molecule's ligand exchanges in r²SCAN+rVV10 released this share of a whole cycle's measured heat, which includes the film's condensation: 72% for Al₂O₃.", "In 97 random steps of this kind, searched with one potential, a second search with twice the tries found a path more than 0.1 eV lower, or one with no barrier, in 16, where barriers averaged 0.9 eV. Three slower ones hadn't ended, and neither search can find a mechanism that wasn't among its routes.", "On our structures, mostly of non-metals, VASP's single points repeated 133 of r²SCAN+rVV10's barriers to 0.008 eV on average (1% of their mean size), and 159 reaction energies to 0.012 eV (1%). A finer k-mesh moved such values by under 0.01 eV on average (under 1%), and by 0.17 eV at most.", "Energies are electronic ones, extrapolated to no smearing, with no zero-point, thermal or entropy terms and no spin–orbit coupling. They hold for this slab and coverage, and the slab's size wasn't varied for this case."], "doubts": ["Some of these results are doubtful; see the notes after them."], "reacting_bonds": {"site_and_mechanism": "at the grafted Fe, with the acid's other oxygen binding", "bonds_to_form": ["H143–N119", "Fe112–O142"], "bonds_to_break": ["O140–H143"], "bonds_free_to_break_or_stay": ["Fe112–N116", "Fe112–N119"]}, "outcome": "One saddle was found on the path. The path's largest rise is from the path's end to the products apart.", "values": [{"quantity": "barrier", "definition": "The energy of the saddle less that of the path's start.", "eV": {"r²SCAN+rVV10": 0.12, "HSE06-D3(BJ)": 0.12, "rev-vdW-DF2": 0.13, "RPBE": 0.08, "ωB97M-V": 0.06}, "agreement": "The slab's 4 methods with dispersion span 0.07 eV, or 58% of r²SCAN+rVV10's value.", "zero_point_term_to_add_eV": {"r²SCAN+rVV10": -0.01}}, {"quantity": "saddle's energy from the gas", "definition": "The energy of the saddle less that of the reactants apart. It's negative where the saddle lies below the gas's level.", "eV": {"r²SCAN+rVV10": -0.64, "HSE06-D3(BJ)": -0.6, "rev-vdW-DF2": -0.54, "RPBE": -0.11, "ωB97M-V": -0.58}, "agreement": "The slab's 4 methods with dispersion agree on the sign, and span 0.10 eV, or 16% of r²SCAN+rVV10's value. RPBE, without dispersion, has the same sign as r²SCAN+rVV10.", "zero_point_term_to_add_eV": {"r²SCAN+rVV10": 0.0}}, {"quantity": "reverse barrier", "definition": "The energy of the saddle less that of the path's end.", "eV": {"r²SCAN+rVV10": 0.58, "HSE06-D3(BJ)": 0.56, "rev-vdW-DF2": 0.52, "RPBE": 0.49, "ωB97M-V": 0.65}, "agreement": "The slab's 4 methods with dispersion span 0.13 eV, or 22% of r²SCAN+rVV10's value.", "zero_point_term_to_add_eV": {"r²SCAN+rVV10": -0.03}}, {"quantity": "largest rise", "definition": "Each method's own largest rise from one state to a later one, between the reactants and the products, among the states that it calculated. In r²SCAN+rVV10 it's from the path's end to the products apart.", "eV": {"r²SCAN+rVV10": 1.29, "HSE06-D3(BJ)": 1.34, "rev-vdW-DF2": 1.2, "RPBE": 0.08, "ωB97M-V": 1.35}, "agreement": "The slab's 4 methods with dispersion span 0.15 eV, or 12% of r²SCAN+rVV10's value."}, {"quantity": "adsorption energy", "definition": "The energy of the path's start less that of the reactants apart. It's negative where the gas binds, before it reacts. Only places near the reacting sites were searched.", "eV": {"r²SCAN+rVV10": -0.76, "HSE06-D3(BJ)": -0.72, "rev-vdW-DF2": -0.68, "RPBE": -0.19, "ωB97M-V": -0.63}, "agreement": "The slab's 4 methods with dispersion agree on the sign, and span 0.13 eV, or 17% of r²SCAN+rVV10's value. RPBE, without dispersion, has the same sign as r²SCAN+rVV10.", "zero_point_term_to_add_eV": {"r²SCAN+rVV10": 0.01}}, {"quantity": "reaction energy", "definition": "The energy of the products apart less that of the reactants apart. It's negative where the step releases energy. The surface after was relaxed from this path's end, and may not be in its lowest form.", "eV": {"r²SCAN+rVV10": 0.08, "HSE06-D3(BJ)": 0.18, "rev-vdW-DF2": 0.14, "RPBE": -0.68, "ωB97M-V": 0.12}, "agreement": "The slab's 4 methods with dispersion agree on the sign, and span 0.10 eV. RPBE, without dispersion, has the opposite sign to r²SCAN+rVV10."}, {"quantity": "reaction energy to the lowest product found", "definition": "The same equation's energy, to the lowest product of a separate search over sites and conformers, which a learned potential proposed and DFT relaxed. No path to that product was calculated. This case's series take this value. Its route or site, before it relaxed: at the grafted Fe, with the acid's other oxygen binding. In it Fe112 is bonded to O98, O140, O104, O142 and C141; O140 is bonded to C141 and Fe112; O142 is bonded to C141 and Fe112.", "eV": {"r²SCAN+rVV10": -0.09, "HSE06-D3(BJ)": -0.06, "rev-vdW-DF2": -0.06, "RPBE": -0.78, "ωB97M-V": -0.1}, "agreement": "The slab's 4 methods with dispersion agree on the sign, and span 0.04 eV. RPBE, without dispersion, has the same sign as r²SCAN+rVV10."}, {"quantity": "reaction energy before anything leaves", "definition": "The energy of the path's end less that of the reactants apart.", "eV": {"r²SCAN+rVV10": -1.21, "HSE06-D3(BJ)": -1.16, "rev-vdW-DF2": -1.06, "RPBE": -0.6, "ωB97M-V": -1.23}, "agreement": "The slab's 4 methods with dispersion agree on the sign, and span 0.17 eV, or 14% of r²SCAN+rVV10's value. RPBE, without dispersion, has the same sign as r²SCAN+rVV10.", "zero_point_term_to_add_eV": {"r²SCAN+rVV10": 0.03}}, {"quantity": "desorption energy of what leaves", "definition": "The energy of the products apart less that of the path's end. It includes the surface's relaxation afterwards, and no barrier to it was searched for.", "eV": {"r²SCAN+rVV10": 1.29, "HSE06-D3(BJ)": 1.34, "rev-vdW-DF2": 1.2, "RPBE": -0.08, "ωB97M-V": 1.35}, "agreement": "The slab's 4 methods with dispersion agree on the sign, and span 0.15 eV, or 12% of r²SCAN+rVV10's value. RPBE, without dispersion, has the opposite sign to r²SCAN+rVV10."}], "rate_constants": {"about": "log₁₀ of rates in s⁻¹ over one saddle at one site, by harmonic transition-state theory. Each takes its method's energies, and r²SCAN+rVV10's quantum vibrations of the atoms that the zero-point terms cover, with those under 50 cm⁻¹ raised to that. The spread is that of the methods with dispersion. It isn't the whole error, since tunnelling, other paths, anharmonic motion and the other atoms' entropy are left out. None is given where a barrier is too low for the theory, or from a molecule that the method binds by under 3kT. They haven't been checked against measurements, and aren't rates of growth or etching.", "tables": [{"of": "From the path's start over the saddle. The molecule can desorb instead, so this doesn't rank gases by how readily they react. The products lie above this saddle, so the whole step can be far slower.", "rates": [{"celsius": 100, "log10_per_second": {"r²SCAN+rVV10": 11.2, "HSE06-D3(BJ)": 11.2, "rev-vdW-DF2": 11.0, "RPBE": 11.8, "ωB97M-V": null}}, {"celsius": 200, "log10_per_second": {"r²SCAN+rVV10": 11.6, "HSE06-D3(BJ)": 11.6, "rev-vdW-DF2": 11.5, "RPBE": 12.1, "ωB97M-V": null}}, {"celsius": 300, "log10_per_second": {"r²SCAN+rVV10": 11.9, "HSE06-D3(BJ)": 11.8, "rev-vdW-DF2": 11.7, "RPBE": null, "ωB97M-V": null}}, {"celsius": 400, "log10_per_second": {"r²SCAN+rVV10": 12.0, "HSE06-D3(BJ)": 12.0, "rev-vdW-DF2": 11.9, "RPBE": null, "ωB97M-V": null}}]}, {"of": "Backwards from the path's end over the saddle. The molecule can desorb instead, so this doesn't rank gases by how readily they react.", "rates": [{"celsius": 100, "log10_per_second": {"r²SCAN+rVV10": 5.5, "HSE06-D3(BJ)": 5.7, "rev-vdW-DF2": 6.3, "RPBE": null, "ωB97M-V": 4.4}, "spread_in_decades": 1.9}, {"celsius": 200, "log10_per_second": {"r²SCAN+rVV10": 7.1, "HSE06-D3(BJ)": 7.2, "rev-vdW-DF2": 7.7, "RPBE": null, "ωB97M-V": 6.3}, "spread_in_decades": 1.4}, {"celsius": 300, "log10_per_second": {"r²SCAN+rVV10": 8.1, "HSE06-D3(BJ)": 8.3, "rev-vdW-DF2": 8.6, "RPBE": null, "ωB97M-V": 7.4}, "spread_in_decades": 1.2}, {"celsius": 400, "log10_per_second": {"r²SCAN+rVV10": 8.8, "HSE06-D3(BJ)": 9.0, "rev-vdW-DF2": 9.3, "RPBE": null, "ωB97M-V": 8.3}, "spread_in_decades": 1.0}]}]}, "notes": ["DFT's first path began at +0.13 eV from the reactants apart in r²SCAN+rVV10, had no saddle, and left the barrier unknown. It then tried the proposed paths that have saddles. This record gives the second path. The first's last energy is -0.17 eV."], "states": {"about": "All of these are r²SCAN+rVV10's, unless a key names another method. An atom's number is its place in the cell, and a bonded neighbour is any atom within about 1.3 times the sum of the covalent radii, which at a saddle can be a mere contact. Energies count from the surface before the step, with any arriving gas far away. An imaginary wavenumber is from DFT's curvature along a direction that the optimiser's model gave, so its size is a lower limit. Stiff vibrations are the harmonic ones above 1300 cm⁻¹, of the atoms around the reacting bonds alone. Atoms' moments are Hirshfeld's. A slab's gap and edges are those of the whole thin slab at its k-points, surface states and underside included, so they aren't the material's own. Where a molecule has no bound empty level, its LUMO is a state of its box. The dipole is the whole cell's, and is positive where its positive end is on top.", "in_order": [{"state": "the surface before the step", "is": "a minimum", "lengths_Å": {"Fe112–N116": 2.13, "Fe112–N119": 2.01}, "stiff_vibrations_per_cm": [1306, 1323, 1364, 1468, 1479, 2958, 3026, 3721], "bonded_neighbours_Å": {"Fe112": "O98 1.85, O104 2.26, N119 2.01, N116 2.13", "N116": "C117 1.34, C114 1.47, Fe112 2.13", "N119": "C117 1.33, C120 1.45, Fe112 2.01"}, "bader_charges_e": {"Fe112": 1.35, "N116": -1.3, "N119": -1.32}, "moments_muB": {"cell": 4.0, "Fe112": 3.58, "O98": 0.13}, "gap_eV": {"r²SCAN+rVV10": 1.52, "HSE06-D3(BJ)": 3.97}, "band_edges_from_the_vacuum_eV": {"r²SCAN+rVV10": {"highest_filled": -3.65, "lowest_empty": -2.14}, "HSE06-D3(BJ)": {"highest_filled": -5.05, "lowest_empty": -1.09}}, "dipole_e_Å": 0.49}, {"state": "the arriving gas", "is": "a molecule of CH₂O₂", "lengths_Å": {"O140–H143": 0.97}, "stiff_vibrations_per_cm": [1303, 1405, 1809, 3031, 3708], "bonded_neighbours_Å": {"O140": "H143 0.97, C141 1.34", "O142": "C141 1.20", "H143": "O140 0.97"}, "bader_charges_e": {"O140": -1.15, "O142": -1.21, "H143": 0.59}, "homo_lumo_gap_eV": {"r²SCAN+rVV10": 6.06, "HSE06-D3(BJ)": 7.47}}, {"state": "the path's start", "is": "a minimum", "energy_eV": -0.76, "lengths_Å": {"H143–N119": 1.68, "Fe112–O142": 3.81, "O140–H143": 1.03, "Fe112–N116": 2.11, "Fe112–N119": 2.11}, "bonded_neighbours_Å": {"Fe112": "O98 1.85, O104 2.07, N116 2.11, N119 2.11", "N116": "C117 1.33, C114 1.47, Fe112 2.11", "N119": "C117 1.35, C120 1.47, Fe112 2.11", "O140": "H143 1.03, C141 1.30", "O142": "C141 1.22", "H143": "O140 1.03"}, "bader_charges_e": {"Fe112": 1.37, "N116": -1.31, "N119": -1.28, "O140": -1.22, "O142": -1.24, "H143": 0.62, "sum over the atoms from the gas": -0.03}, "moments_muB": {"cell": 4.0, "Fe112": 3.57, "O98": 0.13}, "gap_eV": {"r²SCAN+rVV10": 1.61, "HSE06-D3(BJ)": 3.78}, "dipole_e_Å": 0.68}, {"state": "the saddle", "is": "a saddle", "energy_eV": -0.64, "lengths_Å": {"H143–N119": 1.64, "Fe112–O142": 2.97, "O140–H143": 1.03, "Fe112–N116": 2.13, "Fe112–N119": 2.06}, "angles_deg": {"O140–H143–N119": 176, "Fe112–N119–H143": 101, "N116–Fe112–O142": 89, "N119–Fe112–O142": 81}, "imaginary_wavenumber_per_cm": 79, "bonded_neighbours_Å": {"Fe112": "O98 1.85, O104 2.16, N119 2.06, N116 2.13", "N116": "C117 1.32, C114 1.47, Fe112 2.13", "N119": "C117 1.36, C120 1.47, Fe112 2.06", "O140": "H143 1.03, C141 1.31", "O142": "C141 1.21", "H143": "O140 1.03"}, "bader_charges_e": {"Fe112": 1.38, "N116": -1.31, "N119": -1.27, "O140": -1.21, "O142": -1.26, "H143": 0.61}, "moments_muB": {"cell": 4.0, "Fe112": 3.59, "O98": 0.13}, "gap_eV": {"r²SCAN+rVV10": 1.47, "HSE06-D3(BJ)": 3.97}, "dipole_e_Å": 0.61}, {"state": "the path's end", "is": "a minimum", "energy_eV": -1.21, "lengths_Å": {"H143–N119": 1.06, "Fe112–O142": 1.99, "O140–H143": 1.65, "Fe112–N116": 2.1, "Fe112–N119": 2.33}, "bonded_neighbours_Å": {"Fe112": "O98 1.87, O142 1.99, O104 2.27, N116 2.10, N119 2.33", "N116": "C117 1.29, C114 1.47, Fe112 2.10", "N119": "H143 1.06, C117 1.40, C120 1.47, Fe112 2.33", "O140": "C141 1.24", "O142": "C141 1.28, Fe112 1.99", "H143": "N119 1.06"}, "bader_charges_e": {"Fe112": 1.41, "N116": -1.32, "N119": -1.22, "O140": -1.25, "O142": -1.28, "H143": 0.51}, "moments_muB": {"cell": 4.0, "Fe112": 3.57, "O98": 0.12}, "gap_eV": {"r²SCAN+rVV10": 1.28, "HSE06-D3(BJ)": 3.48}, "dipole_e_Å": 0.29}, {"state": "the surface after the step", "is": "a minimum", "lengths_Å": {"Fe112–O142": 2.1}, "stiff_vibrations_per_cm": [1324, 1393, 1567, 3044, 3782], "bonded_neighbours_Å": {"Fe112": "O98 1.85, O140 2.05, O142 2.10, O104 2.14, C141 2.39", "O140": "C141 1.26, Fe112 2.05", "O142": "C141 1.26, Fe112 2.10"}, "bader_charges_e": {"Fe112": 1.4, "O140": -1.23, "O142": -1.26}, "moments_muB": {"cell": 4.0, "Fe112": 3.61, "O98": 0.13}, "gap_eV": {"r²SCAN+rVV10": 1.98, "HSE06-D3(BJ)": 4.69}, "band_edges_from_the_vacuum_eV": {"r²SCAN+rVV10": {"highest_filled": -5.15, "lowest_empty": -3.16}, "HSE06-D3(BJ)": {"highest_filled": -6.46, "lowest_empty": -1.78}}, "dipole_e_Å": 0.02, "other_bonds_since_the_reactants": "Fe112–O140 formed"}, {"state": "the leaving gas", "is": "a molecule of C₈H₁₈N₂", "lengths_Å": {"H143–N119": 1.01}, "stiff_vibrations_per_cm": [1349, 1365, 1512, 1670, 2944, 3057, 3606], "bonded_neighbours_Å": {"N116": "C117 1.28, C114 1.45", "N119": "H143 1.01, C117 1.37, C120 1.46", "H143": "N119 1.01"}, "bader_charges_e": {"N116": -1.26, "N119": -1.21, "H143": 0.38}, "homo_lumo_gap_eV": {"r²SCAN+rVV10": 4.92, "HSE06-D3(BJ)": 5.2}}]}, "structures": {"about": "Positions in Å of the reacting groups and the atoms that hold them, with the vacuum along +z. The slab is periodic in its plane, so two bonded atoms may be printed a cell apart. The minima and saddles are r²SCAN+rVV10's.", "the path's start": "O98 1.41 11.26 13.86; O104 4.67 11.68 14.17; Fe112 2.75 12.17 14.75; C113 5.61 14.78 15.97; C114 4.21 15.09 15.46; C115 3.72 16.46 15.93; N116 3.28 13.97 15.71; C117 2.90 13.52 16.89; C118 2.89 14.32 18.16; N119 2.51 12.23 16.84; C120 1.46 11.69 17.72; C121 0.13 12.38 17.43; C122 1.36 10.20 17.47; H123 6.31 15.55 15.63; H124 5.65 14.74 17.06; H125 5.96 13.82 15.58; H126 4.27 15.14 14.37; H127 2.68 16.64 15.65; H128 3.83 16.59 17.01; H129 4.33 17.23 15.45; H130 2.20 15.16 18.08; H131 2.62 13.71 19.02; H132 3.88 14.75 18.34; H133 1.73 11.86 18.77; H134 -0.66 11.98 18.06; H135 -0.14 12.21 16.38; H136 0.19 13.46 17.60; H137 1.12 10.01 16.42; H138 2.30 9.69 17.70; H139 0.57 9.76 18.09; O140 4.63 10.91 17.79; C141 5.62 10.35 17.17; O142 5.87 10.36 15.97; H143 3.91 11.39 17.22; H144 6.29 9.83 17.87", "the saddle": "O98 1.47 11.24 13.88; O104 4.62 11.72 14.16; Fe112 2.67 12.02 15.05; C113 5.58 14.60 16.15; C114 4.25 14.97 15.51; C115 3.85 16.41 15.84; N116 3.23 13.94 15.78; C117 2.59 13.74 16.91; C118 2.50 14.69 18.06; N119 2.02 12.50 16.95; C120 0.73 12.26 17.60; C121 -0.38 13.01 16.85; C122 0.46 10.77 17.59; H123 6.36 15.30 15.83; H124 5.52 14.63 17.24; H125 5.89 13.59 15.86; H126 4.39 14.93 14.42; H127 2.83 16.63 15.51; H128 3.94 16.64 16.90; H129 4.52 17.09 15.30; H130 1.94 15.58 17.79; H131 2.03 14.22 18.92; H132 3.50 15.02 18.36; H133 0.76 12.61 18.64; H134 -1.35 12.83 17.32; H135 -0.42 12.66 15.82; H136 -0.19 14.09 16.84; H137 0.44 10.40 16.57; H138 1.24 10.22 18.14; H139 -0.50 10.55 18.06; O140 3.75 11.17 18.50; C141 4.75 10.70 17.80; O142 4.90 10.82 16.60; H143 3.10 11.67 17.86; H144 5.47 10.16 18.44", "the path's end": "O98 1.44 11.35 13.86; O104 4.70 11.60 14.15; Fe112 2.70 11.52 15.23; C113 5.15 14.06 16.65; C114 3.91 14.47 15.86; C115 3.54 15.93 16.11; N116 2.88 13.44 16.07; C117 1.91 13.41 16.93; C118 1.40 14.53 17.78; N119 1.34 12.14 17.02; C120 -0.09 11.93 17.30; C121 -0.93 12.64 16.25; C122 -0.33 10.43 17.28; H123 5.98 14.73 16.40; H124 4.96 14.14 17.72; H125 5.44 13.04 16.42; H126 4.15 14.38 14.79; H127 2.61 16.20 15.61; H128 3.47 16.17 17.17; H129 4.33 16.55 15.68; H130 1.17 15.42 17.19; H131 0.52 14.23 18.33; H132 2.17 14.81 18.50; H133 -0.34 12.31 18.30; H134 -1.99 12.46 16.42; H135 -0.66 12.26 15.26; H136 -0.77 13.72 16.27; H137 -0.11 10.03 16.29; H138 0.30 9.92 18.01; H139 -1.37 10.21 17.52; O140 3.02 10.45 18.31; C141 3.78 9.95 17.47; O142 3.86 10.24 16.23; H143 1.97 11.49 17.58; H144 4.49 9.17 17.81"}, "notes_on_the_results": {"doubts": ["Another proposed path, which might be lower, came to nothing in DFT. What stays took another site."]}, "run_times": ["search for the lowest product with the learned potential PET-MAD and D3(BJ), 2 runs (144 to 167 atoms): 940 to 1,051 s each on 16 vCPUs (AMD EPYC).", "first guesses at the step's saddles with the learned potential PET-MAD and D3(BJ), 2 runs (144 to 167 atoms): 616 to 659 s each on 16 vCPUs (AMD EPYC).", "relaxations with a learned potential, and not DFT, 3 runs (116 to 144 atoms): 36 to 47 s each on one shared H100.", "checks of the proposed structures with the learned potential PET-MAD and D3(BJ), 3 runs (144 to 167 atoms): 277 to 759 s each on 8 vCPUs (AMD EPYC, Intel Xeon).", "r²SCAN+rVV10 relaxation in our DFT code, with the learned potential PET-MAD choosing the steps, 24 runs (112 to 144 atoms): 32 to 2,042 s each on 16 vCPUs (AMD EPYC, Intel Xeon).", "r²SCAN+rVV10 single point in our DFT code, with a search for lower electronic states, 29 runs (112 to 144 atoms): 43 to 744 s each on 16 vCPUs (AMD EPYC, AMD EPYC 9755, Intel Xeon, Intel Xeon 6975P-C, Intel Xeon Platinum 8259CL).", "r²SCAN+rVV10 relaxation of a molecule in our DFT code, with the learned potential PET-MAD choosing the steps (55 atoms): 1,123 s on 16 vCPUs (Intel Xeon).", "r²SCAN+rVV10 single point of a molecule in our DFT code, with a search for lower electronic states (55 atoms): 119 s on 16 vCPUs (AMD EPYC).", "search for the step's paths with the learned potential PET-MAD and D3(BJ) (144 atoms): 7,862 s on 16 vCPUs (AMD EPYC).", "searches for saddles and their ends with a learned potential, and not DFT, 3 runs (144 atoms): 42 to 298 s each on one shared H100.", "turning groups about their bonds, with no energies: 2 s on 4 vCPUs (Intel Xeon).", "r²SCAN+rVV10 relaxation of a molecule in our DFT code, with the learned potential PET-MAD choosing the steps, 5 runs (5 to 28 atoms): 24 to 67 s each on 8 vCPUs (AMD EPYC, Intel Xeon).", "r²SCAN+rVV10 single point of a molecule in our DFT code, with a search for lower electronic states, 5 runs (5 to 28 atoms): 16 to 85 s each on 8 vCPUs (AMD EPYC, AMD EPYC 9755).", "r²SCAN+rVV10 search for saddles and their ends in our DFT code, with the learned potential PET-MAD choosing the steps, 2 runs (144 atoms): 7,496 to 15,641 s each on 16 vCPUs (AMD EPYC).", "rev-vdW-DF2 single point in our DFT code, with a search for lower electronic states, 2 runs (116 to 139 atoms): 133 to 173 s each on 16 vCPUs (AMD EPYC 9755, Intel Xeon 6975P-C).", "RPBE single point in our DFT code, with a search for lower electronic states, 2 runs (116 to 139 atoms): 113 to 154 s each on 16 vCPUs (AMD EPYC 9755, Intel Xeon 6975P-C).", "HSE06-D3(BJ) single point in our DFT code, with a search for lower electronic states, 2 runs (116 to 139 atoms): 27 to 31 s each on one H100.", "ωB97M-V single point in our DFT code, with a search for lower electronic states, 2 runs (116 to 139 atoms): 63 to 85 s each on one H100.", "rev-vdW-DF2 single point of a molecule in our DFT code, with a search for lower electronic states, 3 runs (5 to 28 atoms): 10 to 62 s each on 8 vCPUs (AMD EPYC, AMD EPYC 9755, Intel Xeon).", "RPBE single point of a molecule in our DFT code, with a search for lower electronic states, 3 runs (5 to 28 atoms): 7 to 24 s each on 8 vCPUs (AMD EPYC, AMD EPYC 9755, Intel Xeon).", "HSE06-D3(BJ) single point of a molecule in our DFT code, with a search for lower electronic states (5 atoms): 16 s on 8 vCPUs (AMD EPYC).", "ωB97M-V single point of a molecule in our DFT code, with a search for lower electronic states (5 atoms): 42 s on 8 vCPUs (AMD EPYC).", "HSE06-D3(BJ) single point of a molecule in our DFT code, with a search for lower electronic states, 2 runs (28 atoms): 15 to 18 s each on one H100.", "ωB97M-V single point of a molecule in our DFT code, with a search for lower electronic states, 2 runs (28 atoms): 17 to 21 s each on one H100.", "rev-vdW-DF2 single points on 3 structures in our DFT code, with a search for lower electronic states (144 atoms): 437 s on 16 vCPUs (Intel Xeon 6975P-C).", "RPBE single points on 3 structures in our DFT code, with a search for lower electronic states (144 atoms): 313 s on 16 vCPUs (AMD EPYC 9755).", "HSE06-D3(BJ) single points on 3 structures in our DFT code, with a search for lower electronic states (144 atoms): 81 s on one H100.", "ωB97M-V single points on 3 structures in our DFT code, with a search for lower electronic states (144 atoms): 215 s on one H100.", "r²SCAN+rVV10 force constants by finite differences in our DFT code, 8 runs (116 to 144 atoms): 1,281 to 3,831 s each on 16 vCPUs (AMD EPYC, AMD EPYC 9755, Intel Xeon 6975P-C, Intel Xeon Platinum 8488C).", "r²SCAN+rVV10 force constants by finite differences in our DFT code, 3 runs (5 to 28 atoms): 65 to 804 s each on 8 vCPUs (AMD EPYC, AMD EPYC 9755).", "rev-vdW-DF2 single points on 4 structures in our DFT code, with a search for lower electronic states (144 atoms): 538 s on 16 vCPUs (Intel Xeon 6975P-C).", "RPBE single points on 4 structures in our DFT code, with a search for lower electronic states (144 atoms): 492 s on 16 vCPUs (Intel Xeon).", "HSE06-D3(BJ) single points on 4 structures in our DFT code, with a search for lower electronic states (144 atoms): 109 s on one H100.", "ωB97M-V single points on 4 structures in our DFT code, with a search for lower electronic states (144 atoms): 303 s on one H100."]}